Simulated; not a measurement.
{"material": "amorphous B₄₈Al₂₉P₁₄Si₉ oxide", "family": "silicate glasses and oxynitrides", "design": {"base": "B", "second": "Si", "second_percent": 9, "third": "Al", "third_percent": 29, "fourth": "P", "fourth_percent": 14, "nitrogen": 0}, "nominal_atomic_percent": {"Al": 10.8, "B": 17.88, "O": 62.76, "P": 5.21, "Si": 3.35}, "method": "One cell of this glass, which learned potentials quenched from the melt and DFT then relaxed. One cell's values scatter about the glass's. Springs kept the hot anions from pairing. So fast a quench leaves more disorder than a real glass has, and the composition may really crystallise or unmix. VASP then calculated the cells in r²SCAN+rVV10 at one k-point, without spin. A learned potential proposes how the ions follow a strain or a field, and directions in which it slides are pinned. That can leave one cell's modulus a fifth too high. The moduli are Voigt's averages, an upper bound. Neighbours are counted within 1.32 times the cation's usual distance to its three nearest anions, and their means are over the cations. The mean bond length averages each kind of bond's median. The formation energy is from the elements' crystals and molecules, with no correction. The electrons' responses are plain r²SCAN's. The spectrum is of independent electrons on a finer mesh, with the empty bands raised by HSE06's shift. Tauc's line is fitted where α is 30,000 to 200,000 per cm, and no gap is given where it ends well below the cells' lowest transitions. The index is at 633 nm, from ε∞ in a finite field, with that spectrum's dispersion.", "check_against_measurements": {"summary": "Against measurements on dense films and bulk glasses of oxides and oxynitrides, this method's mean error, and its root-mean-square error in a change, were: density 1% low and 5% (45 cases); Young's modulus 18% low and 21% (29 cases); index 1% high and 3% (34 cases); dielectric constant κ 3% low and 37% (76 cases); Tauc gap 13% low and 23% (31 cases, and 1 with no value). Over amorphous materials of all sorts, they were 1% high and 2% for 50 bond lengths, and 1% high and 13% for 53 coordination numbers. No formation energy or thermal conductivity was compared.", "properties": {"density": {"bar": "met", "least_change_taken_as_resolved": "12%"}, "Young's modulus": {"bar": "missed, with an error in a change of 21% (23% among films), against a bar of 11% and 64% for predicting no change", "least_change_taken_as_resolved": "26%"}, "refractive index": {"bar": "missed, with an error in a change of 4.1% among films, against a bar of 3.5% and 19% for predicting no change", "least_change_taken_as_resolved": "7%"}, "dielectric constant κ": {"bar": "missed, with an error in a change of 37% (45% among films), against a bar of 15% and 90% for predicting no change", "least_change_taken_as_resolved": "57%"}, "Tauc gap": {"bar": "missed, with an error in a change of 23%, against a bar of 9% and 39% for predicting no change", "least_change_taken_as_resolved": "26%"}, "mean bond length": {"bar": "missed, with an error in a change of 2.7% among films, against a bar of 2% and 22% for predicting no change", "least_change_taken_as_resolved": "4%"}, "mean coordination number": {"bar": "missed, with an error in a change of 13% (15% among films), against a bar of 10% and 69% for predicting no change", "least_change_taken_as_resolved": "17%"}}}, "atoms_in_the_cell": {"Al": 11, "B": 18, "O": 62, "P": 5, "Si": 3}, "density_g_per_cm3": 2.313, "youngs_modulus_gpa": 51.054, "mean_coordination": 3.541, "mean_bond_length_angstrom": 1.556, "formation_energy_ev_per_atom": -2.72, "bulk_modulus_gpa": 40.017, "shear_modulus_gpa": 19.829, "failures": [], "structure_from_the_learned_potential": {"cubic_cell_side_angstrom": 10.694, "positions_angstrom": {"Al": [[10.255, 5.391, 6.605], [6.778, 0.096, 0.669], [10.499, 9.545, 1.727], [1.442, 9.519, 6.238], [3.495, 8.897, 4.053], [9.784, 3.662, 4.287], [9.989, 8.288, 4.549], [1.384, 5.553, 8.582], [8.768, 6.123, 9.145], [0.259, 2.176, 6.573], [6.648, 3.141, 1.43]], "B": [[2.577, 6.034, 1.463], [8.648, 1.372, 8.162], [2.92, 9.878, 8.441], [7.859, 5.757, 5.458], [1.278, 4.117, 2.311], [4.702, 2.185, 5.859], [4.955, 2.803, 3.608], [4.747, 8.194, 8.139], [0.402, 2.502, 0.564], [6.649, 1.528, 6.86], [8.772, 1.948, 0.052], [4.412, 4.439, 5.293], [8.019, 1.549, 4.851], [1.316, 6.84, 6.077], [1.391, 7.59, 2.646], [8.063, 5.106, 2.977], [2.013, 0.723, 4.586], [8.42, 6.558, 1.058]], "O": [[9.801, 2.339, 0.877], [6.767, 10.016, 2.201], [1.452, 5.663, 6.82], [9.08, 2.125, 4.245], [10.599, 9.513, 5.544], [3.068, 10.239, 9.753], [8.512, 5.058, 4.354], [1.239, 1.401, 5.392], [4.859, 8.211, 4.789], [5.452, 7.457, 7.268], [6.155, 4.23, 0.167], [7.803, 9.946, 10.172], [7.083, 5.667, 9.04], [4.213, 3.429, 6.202], [3.377, 2.136, 9.425], [2.571, 10.193, 4.966], [3.983, 9.238, 7.8], [2.388, 7.665, 3.517], [5.389, 0.589, 10.479], [4.733, 7.753, 9.529], [3.677, 9.894, 2.577], [10.307, 5.55, 8.437], [0.14, 8.168, 2.873], [7.573, 0.32, 4.494], [8.153, 6.29, 2.366], [8.964, 1.831, 9.437], [4.604, 5.273, 9.24], [4.821, 4.132, 4.013], [1.805, 10.179, 7.788], [9.052, 5.787, 0.175], [8.772, 7.904, 9.007], [1.55, 2.541, 7.73], [2.431, 4.913, 2.173], [0.923, 1.974, 10.064], [0.342, 4.264, 3.242], [8.362, 8.566, 4.03], [6.683, 6.319, 5.175], [6.121, 3.411, 8.431], [10.413, 3.766, 5.947], [9.291, 10.45, 2.471], [7.986, 7.845, 0.71], [1.273, 3.152, 1.337], [1.961, 4.187, 9.502], [3.205, 1.161, 1.083], [7.308, 2.225, 5.843], [5.392, 2.486, 2.387], [7.779, 3.936, 2.457], [7.36, 0.99, 7.888], [2.22, 1.166, 3.284], [5.284, 1.372, 6.79], [4.251, 5.734, 5.683], [10.086, 9.056, 0.095], [3.755, 6.269, 0.693], [9.63, 1.356, 7.259], [0.056, 6.778, 5.414], [8.536, 5.789, 6.606], [2.524, 6.71, 9.245], [1.394, 10.245, 1.577], [1.577, 6.974, 1.42], [4.677, 1.812, 4.536], [2.102, 7.881, 6.222], [7.557, 1.758, 0.709]], "P": [[6.103, 4.537, 9.353], [2.642, 0.211, 2.133], [3.903, 6.5, 9.866], [1.962, 2.699, 9.158], [8.675, 8.715, 10.292]], "Si": [[3.861, 0.815, 10.314], [5.292, 6.985, 5.697], [7.962, 9.968, 3.302]]}}, "structure_relaxed_by_dft": {"cubic_cell_side_angstrom": 10.733, "positions_angstrom": {"Al": [[10.272, 5.414, 6.629], [6.798, 0.09, 0.672], [10.541, 9.617, 1.742], [1.454, 9.553, 6.256], [3.516, 8.959, 4.075], [9.823, 3.663, 4.332], [10.029, 8.322, 4.543], [1.383, 5.56, 8.598], [8.836, 6.147, 9.241], [0.257, 2.177, 6.607], [6.636, 3.101, 1.402]], "B": [[2.584, 6.068, 1.456], [8.673, 1.394, 8.203], [2.952, 9.908, 8.462], [7.863, 5.739, 5.473], [1.271, 4.156, 2.343], [4.706, 2.191, 5.876], [4.958, 2.788, 3.603], [4.754, 8.184, 8.157], [0.409, 2.529, 0.585], [6.659, 1.554, 6.902], [8.816, 1.946, 0.067], [4.395, 4.442, 5.279], [8.034, 1.55, 4.867], [1.3, 6.869, 6.087], [1.401, 7.657, 2.638], [8.074, 5.101, 2.986], [2.024, 0.744, 4.614], [8.568, 6.596, 1.116]], "O": [[9.842, 2.361, 0.886], [6.793, 10.049, 2.206], [1.43, 5.69, 6.839], [9.094, 2.14, 4.261], [10.664, 9.541, 5.532], [3.112, 10.284, 9.775], [8.505, 5.01, 4.375], [1.246, 1.428, 5.416], [4.865, 8.23, 4.808], [5.436, 7.424, 7.284], [6.145, 4.072, 0.051], [7.805, 9.944, 10.231], [7.142, 5.709, 9.197], [4.188, 3.434, 6.196], [3.374, 2.144, 9.464], [2.587, 10.249, 4.996], [4.007, 9.244, 7.829], [2.386, 7.762, 3.519], [5.406, 0.633, 10.548], [4.742, 7.753, 9.56], [3.697, 9.969, 2.607], [10.34, 5.576, 8.467], [0.132, 8.214, 2.857], [7.592, 0.318, 4.5], [8.286, 6.294, 2.414], [9.011, 1.833, 9.488], [4.651, 5.283, 9.262], [4.814, 4.12, 4.003], [1.834, 10.207, 7.805], [9.182, 5.825, 0.215], [8.841, 7.926, 9.103], [1.533, 2.507, 7.785], [2.411, 4.972, 2.207], [0.945, 1.977, 10.137], [0.334, 4.27, 3.284], [8.401, 8.605, 4.034], [6.685, 6.311, 5.191], [6.214, 3.558, 8.276], [10.445, 3.775, 5.991], [9.32, 10.507, 2.486], [8.156, 7.901, 0.795], [1.271, 3.205, 1.348], [1.941, 4.186, 9.516], [3.192, 1.16, 1.082], [7.323, 2.215, 5.866], [5.375, 2.467, 2.372], [7.702, 3.979, 2.423], [7.369, 1.039, 7.95], [2.237, 1.189, 3.305], [5.29, 1.4, 6.828], [4.233, 5.744, 5.655], [10.144, 9.201, 0.083], [3.76, 6.256, 0.664], [9.652, 1.376, 7.291], [0.032, 6.806, 5.423], [8.552, 5.788, 6.615], [2.554, 6.685, 9.246], [1.402, 10.299, 1.63], [1.613, 7.037, 1.414], [4.708, 1.801, 4.552], [2.093, 7.908, 6.234], [7.604, 1.732, 0.726]], "P": [[6.15, 4.553, 9.333], [2.654, 0.231, 2.157], [3.924, 6.493, 9.883], [1.954, 2.696, 9.202], [8.746, 8.77, 10.363]], "Si": [[3.873, 0.83, 10.357], [5.29, 6.985, 5.701], [7.99, 10.008, 3.309]]}}, "run_times": ["melt and quench on the learned potential PET-MAD-S 1.6 (with VASP's single points, to correct its pressure), 6 runs (99 to 102 atoms): 4,581 to 6,626 s each on 4 vCPUs (AMD EPYC).", "r²SCAN+rVV10 relaxation in VASP, 6 runs (99 to 102 atoms): 341 to 1,201 s each on 16 vCPUs (AMD EPYC).", "r²SCAN response to a field in VASP, 4 runs (99 to 102 atoms): 1,216 to 1,888 s each on 16 vCPUs (AMD EPYC).", "r²SCAN+rVV10 force constants in VASP, 4 runs (99 to 102 atoms): 540 to 930 s each on 16 vCPUs (AMD EPYC).", "r²SCAN+rVV10 elastic constants in VASP, 6 runs (99 to 102 atoms): 780 to 1,186 s each on 16 vCPUs (AMD EPYC).", "HSE06 levels in VASP, 4 runs (99 to 102 atoms): 108 to 184 s each on 16 vCPUs (AMD EPYC).", "r²SCAN optical spectrum in VASP, 4 runs (99 to 102 atoms): 421 to 562 s each on 16 vCPUs (AMD EPYC, Intel Xeon).", "r²SCAN response to a field in VASP (again, by damped steps, as the Born charges had missed their sum rule) (99 atoms): 1,932 s on 16 vCPUs (AMD EPYC)."]}